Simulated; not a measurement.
{"material": "amorphous Y₀.₉Mg₀.₁O₁.₄₅ on 4H-SiC", "family": "amorphous insulators on GaN and silicon carbide", "design": {"channel": "4H-SiC", "host": "Y", "guest": "Mg", "share": 0.1, "nitrogen": 0}, "what": "one periodic stack of amorphous Y₀.₉Mg₀.₁O₁.₄₅ and 4H-SiC(0001), with two interfaces", "formula": "Mg4Y34C120H24O67Si120", "method": "Quenched from the melt with the learned potential PET-MAD, and partly relaxed in r²SCAN with the channel's inner planes held. The barriers use this stack's line-up, HSE06 edges for the channel, and dielectric-dependent PBE0 edges for the vibrating glass. The channel is two mirrored halves, whose backs are capped with hydrogen and face each other across a gap.", "check_against_measurements": {"summary": "Barriers for holes were compared with 18 photoemission values from three groups, mostly of simple oxides on GaN. A change of insulator within one group's values was 0.63 eV off, against 1.03 eV for predicting no change, but among the metal oxides alone it was hardly better than predicting no change. Barriers for electrons failed the same check (1.6 eV off, no better than no change), and oxynitrides, the interface's own dipole and the other properties are unchecked.", "properties": {"barrier for holes": {"bar": "missed, with an error in a change of 0.63 eV, where 0.5 was allowed and predicting no change gives 1.03", "least_change_taken_as_resolved": "0.65 eV"}}, "failed": {"barrier for electrons": "an error in a change of 1.63 eV, against a bar of 0.50 and 1.60 for predicting no change"}}, "known_limit": "Against 12 measured cases on GaN and SiC, ten of this method's conduction edges were within about 0.8 eV, as often high as low. MgO's was about 3 eV too low, and that of an oxide of Al and Ti 1.5 eV too high. So a change in the barrier for electrons between insulators was no better than predicting none.", "caveats": ["By our own rule, a cell is partly crystallised if its cations' strongest Bragg peak is over half a perfect crystal's. Glassy ones have 0.15 to 0.4 of it, and some lie between.", "The hybrid's gaps of these glasses can miss those of real films by about 2 eV either way. Silica's is 9.9 eV against a measured 8.9 (Afanas'ev and Stesmans, 2000), and MgO's barriers on GaN are 2.3 eV for holes and 0.1 for electrons, against a measured 1.2 and 2.8 (Supardan and colleagues, 2019)."], "quench_ps": 13.8, "partly_crystallised": false, "strongest_bragg_peak_of_the_cations": 0.294, "barriers_ev": {"electrons": -0.263, "holes": 2.651}, "r2scan_gap_at_one_k_point_ev": 2.303, "largest_force_left_ev_angstrom": 0.136, "structure_from_learned_potential": {"lattice_angstrom": [[9.228, 5.328, 0.0], [-9.228, 5.328, 0.0], [0.0, 0.0, 45.32]], "sites_fractional": [["Si", 0.0035, 0.4975, 0.6032], ["Si", 0.163, 0.8301, 0.6059], ["Si", 0.9992, 0.9988, 0.6054], ["Si", 0.1667, 0.3323, 0.6033], ["Si", 0.3342, 0.6708, 0.604], ["Si", 0.337, 0.168, 0.6051], ["Si", 0.4962, 0.4994, 0.6045], ["Si", 0.6651, 0.8312, 0.6062], ["Si", 0.4987, 0.9999, 0.606], ["Si", 0.668, 0.3345, 0.6049], ["Si", 0.8318, 0.6639, 0.6046], ["Si", 0.8313, 0.1639, 0.6052], ["C", 0.1668, 0.6675, 0.5902], ["C", 0.3313, 0.9978, 0.5918], ["C", 0.1669, 0.1648, 0.5913], ["C", 0.3315, 0.5013, 0.5905], ["C", 0.5019, 0.8355, 0.5911], ["C", 0.5012, 0.3347, 0.5908], ["C", 0.6653, 0.6651, 0.5912], ["C", 0.8326, 0.9981, 0.5917], ["C", 0.6655, 0.1659, 0.5915], ["C", 0.8355, 0.4996, 0.5908], ["C", 0.9985, 0.8325, 0.5915], ["C", 0.9986, 0.3289, 0.5902], ["Si", 0.1668, 0.6673, 0.549], ["Si", 0.3329, 0.9994, 0.5497], ["Si", 0.1665, 0.1659, 0.5493], ["Si", 0.3331, 0.5004, 0.5489], ["Si", 0.5006, 0.8341, 0.5494], ["Si", 0.5003, 0.3336, 0.5492], ["Si", 0.6664, 0.6665, 0.5494], ["Si", 0.8331, 0.9995, 0.5496], ["Si", 0.6662, 0.1662, 0.5496], ["Si", 0.8335, 0.5, 0.5492], ["Si", 0.9999, 0.8334, 0.5495], ["Si", 0.9994, 0.3322, 0.5488], ["C", 0.1667, 0.5, 0.5354], ["C", 0.3333, 0.8333, 0.5354], ["C", 0.1667, 1.0, 0.5354], ["C", 0.3333, 0.3333, 0.5354], ["C", 0.5, 0.6667, 0.5354], ["C", 0.5, 0.1667, 0.5354], ["C", 0.6667, 0.5, 0.5354], ["C", 0.8333, 0.8333, 0.5354], ["C", 0.6667, 1.0, 0.5354], ["C", 0.8333, 0.3333, 0.5354], ["C", 0.0, 0.6667, 0.5354], ["C", 0.0, 0.1667, 0.5354], ["Si", 0.1667, 0.5, 0.4936], ["Si", 0.3333, 0.8333, 0.4936], ["Si", 0.1667, 1.0, 0.4936], ["Si", 0.3333, 0.3333, 0.4936], ["Si", 0.5, 0.6667, 0.4936], ["Si", 0.5, 0.1667, 0.4936], ["Si", 0.6667, 0.5, 0.4936], ["Si", 0.8333, 0.8333, 0.4936], ["Si", 0.6667, 1.0, 0.4936], ["Si", 0.8333, 0.3333, 0.4936], ["Si", 0.0, 0.6667, 0.4936], ["Si", 0.0, 0.1667, 0.4936], ["C", 0.1667, 0.6667, 0.4797], ["C", 0.3333, 0.0, 0.4797], ["C", 0.1667, 0.1667, 0.4797], ["C", 0.3333, 0.5, 0.4797], ["C", 0.5, 0.8333, 0.4797], ["C", 0.5, 0.3333, 0.4797], ["C", 0.6667, 0.6667, 0.4797], ["C", 0.8333, 0.0, 0.4797], ["C", 0.6667, 0.1667, 0.4797], ["C", 0.8333, 0.5, 0.4797], ["C", 0.0, 0.8333, 0.4797], ["C", 0.0, 0.3333, 0.4797], ["Si", 0.1667, 0.6667, 0.438], ["Si", 0.3333, 0.0, 0.438], ["Si", 0.1667, 0.1667, 0.438], ["Si", 0.3333, 0.5, 0.438], ["Si", 0.5, 0.8333, 0.438], ["Si", 0.5, 0.3333, 0.438], ["Si", 0.6667, 0.6667, 0.438], ["Si", 0.8333, 0.0, 0.438], ["Si", 0.6667, 0.1667, 0.438], ["Si", 0.8333, 0.5, 0.438], ["Si", 0.0, 0.8333, 0.438], ["Si", 0.0, 0.3333, 0.438], ["C", 1.0, 0.5, 0.4242], ["C", 0.1667, 0.8333, 0.4242], ["C", 0.0, 0.0, 0.4242], ["C", 0.1667, 0.3333, 0.4242], ["C", 0.3333, 0.6667, 0.4242], ["C", 0.3333, 0.1667, 0.4242], ["C", 0.5, 0.5, 0.4242], ["C", 0.6667, 0.8333, 0.4242], ["C", 0.5, 1.0, 0.4242], ["C", 0.6667, 0.3333, 0.4242], ["C", 0.8333, 0.6667, 0.4242], ["C", 0.8333, 0.1667, 0.4242], ["Si", 1.0, 0.5, 0.3825], ["Si", 0.1667, 0.8333, 0.3825], ["Si", 0.0, 0.0, 0.3825], ["Si", 0.1667, 0.3333, 0.3825], ["Si", 0.3333, 0.6667, 0.3825], ["Si", 0.3333, 0.1667, 0.3825], ["Si", 0.5, 0.5, 0.3825], ["Si", 0.6667, 0.8333, 0.3825], ["Si", 0.5, 1.0, 0.3825], ["Si", 0.6667, 0.3333, 0.3825], ["Si", 0.8333, 0.6667, 0.3825], ["Si", 0.8333, 0.1667, 0.3825], ["C", 0.1667, 0.6667, 0.3685], ["C", 0.3333, 0.0, 0.3685], ["C", 0.1667, 0.1667, 0.3685], ["C", 0.3333, 0.5, 0.3685], ["C", 0.5, 0.8333, 0.3685], ["C", 0.5, 0.3333, 0.3685], ["C", 0.6667, 0.6667, 0.3685], ["C", 0.8333, 0.0, 0.3685], ["C", 0.6667, 0.1667, 0.3685], ["C", 0.8333, 0.5, 0.3685], ["C", 0.0, 0.8333, 0.3685], ["C", 0.0, 0.3333, 0.3685], ["H", 0.1667, 0.6667, 0.3449], ["H", 0.3333, 0.0, 0.3449], ["H", 0.1667, 0.1667, 0.3449], ["H", 0.3333, 0.5, 0.3449], ["H", 0.5, 0.8333, 0.3449], ["H", 0.5, 0.3333, 0.3449], ["H", 0.6667, 0.6667, 0.3449], ["H", 0.8333, 0.0, 0.3449], ["H", 0.6667, 0.1667, 0.3449], ["H", 0.8333, 0.5, 0.3449], ["H", 0.0, 0.8333, 0.3449], ["H", 0.0, 0.3333, 0.3449], ["Si", 0.0037, 0.5055, 0.9997], ["Si", 0.1682, 0.8378, 0.999], ["Si", 0.0004, 0.0058, 0.9991], ["Si", 0.1681, 0.3389, 0.0022], ["Si", 0.3322, 0.6694, 0.0017], ["Si", 0.3385, 0.1704, 0.9998], ["Si", 0.4971, 0.5063, 0.0011], ["Si", 0.6718, 0.8399, 0.9994], ["Si", 0.5032, 0.9996, 0.9988], ["Si", 0.6659, 0.3411, 0.9975], ["Si", 0.8295, 0.67, 0.0005], ["Si", 0.8345, 0.1764, 0.9984], ["C", 0.1665, 0.6721, 0.0141], ["C", 0.3364, 0.0023, 0.0131], ["C", 0.169, 0.169, 0.0132], ["C", 0.3321, 0.5039, 0.0156], ["C", 0.5031, 0.8357, 0.0138], ["C", 0.5013, 0.3386, 0.0133], ["C", 0.6659, 0.6718, 0.0145], ["C", 0.8359, 0.0082, 0.0129], ["C", 0.666, 0.1723, 0.012], ["C", 0.8338, 0.5033, 0.0128], ["C", 0.0002, 0.838, 0.0127], ["C", 0.9999, 0.3376, 0.0141], ["Si", 0.1663, 0.6677, 0.0557], ["Si", 0.3341, 0.0002, 0.0552], ["Si", 0.1669, 0.1665, 0.0554], ["Si", 0.3332, 0.5007, 0.0564], ["Si", 0.5009, 0.8339, 0.0555], ["Si", 0.5006, 0.334, 0.0553], ["Si", 0.6665, 0.6678, 0.0558], ["Si", 0.8339, 0.0016, 0.0551], ["Si", 0.6665, 0.1679, 0.0547], ["Si", 0.8331, 0.5, 0.0551], ["Si", 0.0001, 0.8343, 0.0551], ["Si", 0.9994, 0.3339, 0.0557], ["C", 0.1667, 0.5, 0.0693], ["C", 0.3333, 0.8333, 0.0693], ["C", 0.1667, 1.0, 0.0693], ["C", 0.3333, 0.3333, 0.0693], ["C", 0.5, 0.6667, 0.0693], ["C", 0.5, 0.1667, 0.0693], ["C", 0.6667, 0.5, 0.0693], ["C", 0.8333, 0.8333, 0.0693], ["C", 0.6667, 1.0, 0.0693], ["C", 0.8333, 0.3333, 0.0693], ["C", 0.0, 0.6667, 0.0693], ["C", 0.0, 0.1667, 0.0693], ["Si", 0.1667, 0.5, 0.1111], ["Si", 0.3333, 0.8333, 0.1111], ["Si", 0.1667, 1.0, 0.1111], ["Si", 0.3333, 0.3333, 0.1111], ["Si", 0.5, 0.6667, 0.1111], ["Si", 0.5, 0.1667, 0.1111], ["Si", 0.6667, 0.5, 0.1111], ["Si", 0.8333, 0.8333, 0.1111], ["Si", 0.6667, 1.0, 0.1111], ["Si", 0.8333, 0.3333, 0.1111], ["Si", 0.0, 0.6667, 0.1111], ["Si", 0.0, 0.1667, 0.1111], ["C", 0.1667, 0.6667, 0.125], ["C", 0.3333, 0.0, 0.125], ["C", 0.1667, 0.1667, 0.125], ["C", 0.3333, 0.5, 0.125], ["C", 0.5, 0.8333, 0.125], ["C", 0.5, 0.3333, 0.125], ["C", 0.6667, 0.6667, 0.125], ["C", 0.8333, 0.0, 0.125], ["C", 0.6667, 0.1667, 0.125], ["C", 0.8333, 0.5, 0.125], ["C", 0.0, 0.8333, 0.125], ["C", 0.0, 0.3333, 0.125], ["Si", 0.1667, 0.6667, 0.1667], ["Si", 0.3333, 0.0, 0.1667], ["Si", 0.1667, 0.1667, 0.1667], ["Si", 0.3333, 0.5, 0.1667], ["Si", 0.5, 0.8333, 0.1667], ["Si", 0.5, 0.3333, 0.1667], ["Si", 0.6667, 0.6667, 0.1667], ["Si", 0.8333, 0.0, 0.1667], ["Si", 0.6667, 0.1667, 0.1667], ["Si", 0.8333, 0.5, 0.1667], ["Si", 0.0, 0.8333, 0.1667], ["Si", 0.0, 0.3333, 0.1667], ["C", 1.0, 0.5, 0.1804], ["C", 0.1667, 0.8333, 0.1804], ["C", 0.0, 0.0, 0.1804], ["C", 0.1667, 0.3333, 0.1804], ["C", 0.3333, 0.6667, 0.1804], ["C", 0.3333, 0.1667, 0.1804], ["C", 0.5, 0.5, 0.1804], ["C", 0.6667, 0.8333, 0.1804], ["C", 0.5, 1.0, 0.1804], ["C", 0.6667, 0.3333, 0.1804], ["C", 0.8333, 0.6667, 0.1804], ["C", 0.8333, 0.1667, 0.1804], ["Si", 1.0, 0.5, 0.2222], ["Si", 0.1667, 0.8333, 0.2222], ["Si", 0.0, 0.0, 0.2222], ["Si", 0.1667, 0.3333, 0.2222], ["Si", 0.3333, 0.6667, 0.2222], ["Si", 0.3333, 0.1667, 0.2222], ["Si", 0.5, 0.5, 0.2222], ["Si", 0.6667, 0.8333, 0.2222], ["Si", 0.5, 1.0, 0.2222], ["Si", 0.6667, 0.3333, 0.2222], ["Si", 0.8333, 0.6667, 0.2222], ["Si", 0.8333, 0.1667, 0.2222], ["C", 0.1667, 0.6667, 0.2361], ["C", 0.3333, 0.0, 0.2361], ["C", 0.1667, 0.1667, 0.2361], ["C", 0.3333, 0.5, 0.2361], ["C", 0.5, 0.8333, 0.2361], ["C", 0.5, 0.3333, 0.2361], ["C", 0.6667, 0.6667, 0.2361], ["C", 0.8333, 0.0, 0.2361], ["C", 0.6667, 0.1667, 0.2361], ["C", 0.8333, 0.5, 0.2361], ["C", 0.0, 0.8333, 0.2361], ["C", 0.0, 0.3333, 0.2361], ["H", 0.1667, 0.6667, 0.2598], ["H", 0.3333, 0.0, 0.2598], ["H", 0.1667, 0.1667, 0.2598], ["H", 0.3333, 0.5, 0.2598], ["H", 0.5, 0.8333, 0.2598], ["H", 0.5, 0.3333, 0.2598], ["H", 0.6667, 0.6667, 0.2598], ["H", 0.8333, 0.0, 0.2598], ["H", 0.6667, 0.1667, 0.2598], ["H", 0.8333, 0.5, 0.2598], ["H", 0.0, 0.8333, 0.2598], ["H", 0.0, 0.3333, 0.2598], ["O", 0.2111, 0.5059, 0.8515], ["O", 0.0404, 0.0461, 0.7922], ["Y", 0.6314, 0.6787, 0.8019], ["Y", 0.6111, 0.458, 0.6737], ["O", 0.8886, 0.3697, 0.6909], ["Y", 0.6308, 0.5204, 0.9329], ["O", 0.4889, 0.5142, 0.9656], ["O", 0.6521, 0.9032, 0.7904], ["O", 0.6194, 0.6676, 0.7526], ["O", 0.976, 0.3485, 0.806], ["O", 0.8828, 0.0878, 0.8507], ["Y", 0.6639, 0.1685, 0.6732], ["O", 0.2016, 0.7004, 0.6964], ["O", 0.8317, 0.1663, 0.6415], ["Y", 0.1834, 0.1562, 0.6699], ["O", 0.8348, 0.1906, 0.9621], ["O", 0.4939, 0.9988, 0.6424], ["O", 0.8554, 0.9014, 0.7183], ["O", 0.4635, 0.5109, 0.6999], ["O", 0.5573, 0.2689, 0.6988], ["Y", 0.4662, 0.9613, 0.8056], ["Y", 0.8338, 0.0426, 0.9288], ["O", 0.0529, 0.5091, 0.8994], ["Y", 0.8345, 0.6744, 0.7437], ["Y", 0.9808, 0.8092, 0.9331], ["O", 0.7659, 0.2486, 0.8916], ["O", 0.211, 0.0549, 0.7081], ["O", 0.8523, 0.5917, 0.9127], ["Y", 0.3645, 0.2691, 0.8056], ["O", 0.3401, 0.2527, 0.756], ["Y", 0.1862, 0.5006, 0.9333], ["O", 0.3446, 0.1688, 0.9632], ["O", 0.4814, 0.499, 0.6406], ["O", 0.3246, 0.6645, 0.9658], ["O", 0.6695, 0.8273, 0.6421], ["Y", 0.8088, 0.4288, 0.8012], ["Y", 0.1969, 0.5235, 0.8033], ["O", 0.0171, 0.4891, 0.6389], ["O", 0.9097, 0.5091, 0.7534], ["O", 0.1725, 0.3437, 0.9663], ["Y", 0.3164, 0.5184, 0.6701], ["O", 0.0423, 0.2436, 0.9107], ["Y", 0.8234, 0.6471, 0.8673], ["Mg", 0.4946, 0.9453, 0.8793], ["O", 0.3059, 0.0423, 0.8177], ["O", 0.5868, 0.0112, 0.7088], ["Y", 0.415, 0.1168, 0.7297], ["Y", 0.1845, 0.1931, 0.9367], ["Y", 0.3565, 0.0021, 0.9329], ["Y", 0.4267, 0.5057, 0.8654], ["Y", 0.2303, 0.0518, 0.8648], ["O", 0.8573, 0.4733, 0.8482], ["Y", 0.8246, 0.8293, 0.6708], ["Y", 0.8484, 0.3889, 0.9297], ["Y", 0.8645, 0.1085, 0.8037], ["O", 0.3319, 0.8077, 0.9072], ["Y", 0.0722, 0.8536, 0.8036], ["O", 0.6621, 0.1757, 0.8166], ["Y", 0.9904, 0.6138, 0.6725], ["O", 0.5906, 0.3987, 0.8162], ["O", 0.3436, 0.1776, 0.6408], ["O", 0.8367, 0.6737, 0.7971], ["O", 0.4056, 0.5592, 0.9107], ["O", 0.8873, 0.1393, 0.7511], ["O", 0.3955, 0.5017, 0.7983], ["O", 0.1665, 0.3321, 0.64], ["O", 0.671, 0.3401, 0.6408], ["O", 0.6853, 0.8545, 0.9629], ["O", 0.8149, 0.6719, 0.9648], ["Mg", 0.7566, 0.901, 0.8693], ["O", 0.3384, 0.6833, 0.6401], ["O", 0.6668, 0.359, 0.9605], ["O", 0.6529, 0.7049, 0.8505], ["O", 0.2111, 0.5242, 0.7515], ["O", 0.0004, 0.013, 0.9615], ["O", 0.1727, 0.0125, 0.9119], ["O", 0.0001, 0.9973, 0.6428], ["O", 0.8137, 0.6325, 0.6961], ["O", 0.154, 0.8139, 0.6422], ["Y", 0.624, 0.2852, 0.8602], ["O", 0.8312, 0.66, 0.6411], ["Y", 0.1975, 0.7356, 0.7466], ["Y", 0.9837, 0.3616, 0.7326], ["O", 0.0156, 0.5052, 0.9636], ["O", 0.3049, 0.2744, 0.8526], ["O", 0.1812, 0.7172, 0.7972], ["O", 0.0608, 0.8422, 0.7532], ["Y", 0.0612, 0.0552, 0.7438], ["Mg", 0.3271, 0.8359, 0.6631], ["Mg", 0.995, 0.319, 0.662], ["O", 0.4049, 0.8303, 0.8452], ["O", 0.0654, 0.8106, 0.8545], ["O", 0.5952, 0.4542, 0.8847], ["O", 0.6419, 0.9302, 0.9004], ["Y", 0.3953, 0.4802, 0.7453], ["O", 0.1694, 0.8456, 0.9626], ["Y", 0.1905, 0.6917, 0.8678], ["O", 0.4385, 0.093, 0.8838], ["Y", 0.973, 0.3166, 0.867], ["Y", 0.6807, 0.9304, 0.74], ["Y", 0.4968, 0.7739, 0.9341], ["O", 0.5033, 0.9825, 0.9626], ["O", 0.128, 0.3158, 0.6964], ["O", 0.397, 0.936, 0.7581], ["O", 0.8538, 0.8549, 0.9013]]}, "structure_after_r2scan": {"lattice_angstrom": [[9.228, 5.328, 0.0], [-9.228, 5.328, 0.0], [0.0, 0.0, 45.32]], "sites_fractional": [["Si", 0.0026, 0.4955, 0.6031], ["Si", 0.1621, 0.8281, 0.6059], ["Si", 0.9979, 0.9969, 0.6053], ["Si", 0.1658, 0.3304, 0.6035], ["Si", 0.3337, 0.6683, 0.6037], ["Si", 0.3363, 0.1665, 0.6052], ["Si", 0.4955, 0.4981, 0.6047], ["Si", 0.6647, 0.8298, 0.6061], ["Si", 0.4973, 0.9977, 0.6058], ["Si", 0.6669, 0.3335, 0.6048], ["Si", 0.8311, 0.6623, 0.6047], ["Si", 0.8295, 0.1617, 0.605], ["C", 0.1661, 0.6657, 0.5903], ["C", 0.3303, 0.9964, 0.5919], ["C", 0.1662, 0.1633, 0.5914], ["C", 0.3308, 0.4991, 0.5906], ["C", 0.5013, 0.8338, 0.5911], ["C", 0.5003, 0.3336, 0.591], ["C", 0.6646, 0.6637, 0.5914], ["C", 0.8318, 0.9967, 0.5916], ["C", 0.6642, 0.1647, 0.5915], ["C", 0.8348, 0.4982, 0.5909], ["C", 0.9978, 0.831, 0.5916], ["C", 0.9978, 0.3273, 0.5903], ["Si", 0.1667, 0.6669, 0.549], ["Si", 0.3326, 0.9991, 0.5497], ["Si", 0.1663, 0.1656, 0.5494], ["Si", 0.3329, 0.4999, 0.549], ["Si", 0.5007, 0.8338, 0.5494], ["Si", 0.5002, 0.3335, 0.5493], ["Si", 0.6662, 0.6661, 0.5495], ["Si", 0.833, 0.9992, 0.5496], ["Si", 0.6659, 0.166, 0.5495], ["Si", 0.8334, 0.4997, 0.5492], ["Si", 0.9998, 0.8331, 0.5495], ["Si", 0.9994, 0.3319, 0.5489], ["C", 0.1667, 0.5, 0.5354], ["C", 0.3333, 0.8333, 0.5354], ["C", 0.1667, 1.0, 0.5354], ["C", 0.3333, 0.3333, 0.5354], ["C", 0.5, 0.6667, 0.5354], ["C", 0.5, 0.1667, 0.5354], ["C", 0.6667, 0.5, 0.5354], ["C", 0.8333, 0.8333, 0.5354], ["C", 0.6667, 1.0, 0.5354], ["C", 0.8333, 0.3333, 0.5354], ["C", 0.0, 0.6667, 0.5354], ["C", 0.0, 0.1667, 0.5354], ["Si", 0.1667, 0.5, 0.4936], ["Si", 0.3333, 0.8333, 0.4936], ["Si", 0.1667, 1.0, 0.4936], ["Si", 0.3333, 0.3333, 0.4936], ["Si", 0.5, 0.6667, 0.4936], ["Si", 0.5, 0.1667, 0.4936], ["Si", 0.6667, 0.5, 0.4936], ["Si", 0.8333, 0.8333, 0.4936], ["Si", 0.6667, 1.0, 0.4936], ["Si", 0.8333, 0.3333, 0.4936], ["Si", 0.0, 0.6667, 0.4936], ["Si", 0.0, 0.1667, 0.4936], ["C", 0.1667, 0.6667, 0.4797], ["C", 0.3333, 0.0, 0.4797], ["C", 0.1667, 0.1667, 0.4797], ["C", 0.3333, 0.5, 0.4797], ["C", 0.5, 0.8333, 0.4797], ["C", 0.5, 0.3333, 0.4797], ["C", 0.6667, 0.6667, 0.4797], ["C", 0.8333, 0.0, 0.4797], ["C", 0.6667, 0.1667, 0.4797], ["C", 0.8333, 0.5, 0.4797], ["C", 0.0, 0.8333, 0.4797], ["C", 0.0, 0.3333, 0.4797], ["Si", 0.1667, 0.6667, 0.438], ["Si", 0.3333, 0.0, 0.438], ["Si", 0.1667, 0.1667, 0.438], ["Si", 0.3333, 0.5, 0.438], ["Si", 0.5, 0.8333, 0.438], ["Si", 0.5, 0.3333, 0.438], ["Si", 0.6667, 0.6667, 0.438], ["Si", 0.8333, 0.0, 0.438], ["Si", 0.6667, 0.1667, 0.438], ["Si", 0.8333, 0.5, 0.438], ["Si", 0.0, 0.8333, 0.438], ["Si", 0.0, 0.3333, 0.438], ["C", 1.0, 0.5, 0.4242], ["C", 0.1667, 0.8333, 0.4242], ["C", 0.0, 0.0, 0.4242], ["C", 0.1667, 0.3333, 0.4242], ["C", 0.3333, 0.6667, 0.4242], ["C", 0.3333, 0.1667, 0.4242], ["C", 0.5, 0.5, 0.4242], ["C", 0.6667, 0.8333, 0.4242], ["C", 0.5, 1.0, 0.4242], ["C", 0.6667, 0.3333, 0.4242], ["C", 0.8333, 0.6667, 0.4242], ["C", 0.8333, 0.1667, 0.4242], ["Si", 1.0, 0.5, 0.3825], ["Si", 0.1667, 0.8333, 0.3825], ["Si", 0.0, 0.0, 0.3825], ["Si", 0.1667, 0.3333, 0.3825], ["Si", 0.3333, 0.6667, 0.3825], ["Si", 0.3333, 0.1667, 0.3825], ["Si", 0.5, 0.5, 0.3825], ["Si", 0.6667, 0.8333, 0.3825], ["Si", 0.5, 1.0, 0.3825], ["Si", 0.6667, 0.3333, 0.3825], ["Si", 0.8333, 0.6667, 0.3825], ["Si", 0.8333, 0.1667, 0.3825], ["C", 0.1667, 0.6667, 0.3685], ["C", 0.3333, 0.0, 0.3685], ["C", 0.1667, 0.1667, 0.3685], ["C", 0.3333, 0.5, 0.3685], ["C", 0.5, 0.8333, 0.3685], ["C", 0.5, 0.3333, 0.3685], ["C", 0.6667, 0.6667, 0.3685], ["C", 0.8333, 0.0, 0.3685], ["C", 0.6667, 0.1667, 0.3685], ["C", 0.8333, 0.5, 0.3685], ["C", 0.0, 0.8333, 0.3685], ["C", 0.0, 0.3333, 0.3685], ["H", 0.1667, 0.6667, 0.3449], ["H", 0.3333, 0.0, 0.3449], ["H", 0.1667, 0.1667, 0.3449], ["H", 0.3333, 0.5, 0.3449], ["H", 0.5, 0.8333, 0.3449], ["H", 0.5, 0.3333, 0.3449], ["H", 0.6667, 0.6667, 0.3449], ["H", 0.8333, 0.0, 0.3449], ["H", 0.6667, 0.1667, 0.3449], ["H", 0.8333, 0.5, 0.3449], ["H", 0.0, 0.8333, 0.3449], ["H", 0.0, 0.3333, 0.3449], ["Si", 0.0029, 0.5016, 0.9998], ["Si", 0.1658, 0.833, 0.9997], ["Si", 0.9987, 0.001, 0.9987], ["Si", 0.1685, 0.3353, 0.001], ["Si", 0.3325, 0.6682, 0.0018], ["Si", 0.338, 0.1671, 0.9987], ["Si", 0.4997, 0.5081, 0.0007], ["Si", 0.6714, 0.8378, 0.0002], ["Si", 0.5034, 0.9984, 0.9991], ["Si", 0.6667, 0.3354, 0.9988], ["Si", 0.8275, 0.6647, 0.0007], ["Si", 0.8345, 0.1718, 0.9989], ["C", 0.166, 0.6685, 0.0143], ["C", 0.3353, 1.0, 0.0129], ["C", 0.1686, 0.1659, 0.0126], ["C", 0.3323, 0.5014, 0.015], ["C", 0.5026, 0.8339, 0.0141], ["C", 0.5009, 0.3373, 0.0125], ["C", 0.6668, 0.6704, 0.015], ["C", 0.8362, 0.0054, 0.0132], ["C", 0.6668, 0.1689, 0.0128], ["C", 0.834, 0.5, 0.0132], ["C", 0.9983, 0.834, 0.0128], ["C", 0.001, 0.3347, 0.0139], ["Si", 0.1662, 0.6669, 0.0557], ["Si", 0.3338, 0.9999, 0.055], ["Si", 0.1668, 0.1659, 0.055], ["Si", 0.3331, 0.5001, 0.0561], ["Si", 0.5006, 0.8335, 0.0556], ["Si", 0.5001, 0.3338, 0.055], ["Si", 0.6665, 0.6674, 0.0559], ["Si", 0.834, 0.0011, 0.0552], ["Si", 0.6666, 0.1671, 0.055], ["Si", 0.8333, 0.4995, 0.0552], ["Si", 0.9996, 0.8336, 0.0551], ["Si", 0.9998, 0.3334, 0.0554], ["C", 0.1667, 0.5, 0.0693], ["C", 0.3333, 0.8333, 0.0693], ["C", 0.1667, 1.0, 0.0693], ["C", 0.3333, 0.3333, 0.0693], ["C", 0.5, 0.6667, 0.0693], ["C", 0.5, 0.1667, 0.0693], ["C", 0.6667, 0.5, 0.0693], ["C", 0.8333, 0.8333, 0.0693], ["C", 0.6667, 1.0, 0.0693], ["C", 0.8333, 0.3333, 0.0693], ["C", 0.0, 0.6667, 0.0693], ["C", 0.0, 0.1667, 0.0693], ["Si", 0.1667, 0.5, 0.1111], ["Si", 0.3333, 0.8333, 0.1111], ["Si", 0.1667, 1.0, 0.1111], ["Si", 0.3333, 0.3333, 0.1111], ["Si", 0.5, 0.6667, 0.1111], ["Si", 0.5, 0.1667, 0.1111], ["Si", 0.6667, 0.5, 0.1111], ["Si", 0.8333, 0.8333, 0.1111], ["Si", 0.6667, 1.0, 0.1111], ["Si", 0.8333, 0.3333, 0.1111], ["Si", 0.0, 0.6667, 0.1111], ["Si", 0.0, 0.1667, 0.1111], ["C", 0.1667, 0.6667, 0.125], ["C", 0.3333, 0.0, 0.125], ["C", 0.1667, 0.1667, 0.125], ["C", 0.3333, 0.5, 0.125], ["C", 0.5, 0.8333, 0.125], ["C", 0.5, 0.3333, 0.125], ["C", 0.6667, 0.6667, 0.125], ["C", 0.8333, 0.0, 0.125], ["C", 0.6667, 0.1667, 0.125], ["C", 0.8333, 0.5, 0.125], ["C", 0.0, 0.8333, 0.125], ["C", 0.0, 0.3333, 0.125], ["Si", 0.1667, 0.6667, 0.1667], ["Si", 0.3333, 0.0, 0.1667], ["Si", 0.1667, 0.1667, 0.1667], ["Si", 0.3333, 0.5, 0.1667], ["Si", 0.5, 0.8333, 0.1667], ["Si", 0.5, 0.3333, 0.1667], ["Si", 0.6667, 0.6667, 0.1667], ["Si", 0.8333, 0.0, 0.1667], ["Si", 0.6667, 0.1667, 0.1667], ["Si", 0.8333, 0.5, 0.1667], ["Si", 0.0, 0.8333, 0.1667], ["Si", 0.0, 0.3333, 0.1667], ["C", 1.0, 0.5, 0.1804], ["C", 0.1667, 0.8333, 0.1804], ["C", 0.0, 0.0, 0.1804], ["C", 0.1667, 0.3333, 0.1804], ["C", 0.3333, 0.6667, 0.1804], ["C", 0.3333, 0.1667, 0.1804], ["C", 0.5, 0.5, 0.1804], ["C", 0.6667, 0.8333, 0.1804], ["C", 0.5, 1.0, 0.1804], ["C", 0.6667, 0.3333, 0.1804], ["C", 0.8333, 0.6667, 0.1804], ["C", 0.8333, 0.1667, 0.1804], ["Si", 1.0, 0.5, 0.2222], ["Si", 0.1667, 0.8333, 0.2222], ["Si", 0.0, 0.0, 0.2222], ["Si", 0.1667, 0.3333, 0.2222], ["Si", 0.3333, 0.6667, 0.2222], ["Si", 0.3333, 0.1667, 0.2222], ["Si", 0.5, 0.5, 0.2222], ["Si", 0.6667, 0.8333, 0.2222], ["Si", 0.5, 1.0, 0.2222], ["Si", 0.6667, 0.3333, 0.2222], ["Si", 0.8333, 0.6667, 0.2222], ["Si", 0.8333, 0.1667, 0.2222], ["C", 0.1667, 0.6667, 0.2361], ["C", 0.3333, 0.0, 0.2361], ["C", 0.1667, 0.1667, 0.2361], ["C", 0.3333, 0.5, 0.2361], ["C", 0.5, 0.8333, 0.2361], ["C", 0.5, 0.3333, 0.2361], ["C", 0.6667, 0.6667, 0.2361], ["C", 0.8333, 0.0, 0.2361], ["C", 0.6667, 0.1667, 0.2361], ["C", 0.8333, 0.5, 0.2361], ["C", 0.0, 0.8333, 0.2361], ["C", 0.0, 0.3333, 0.2361], ["H", 0.1667, 0.6667, 0.2598], ["H", 0.3333, 0.0, 0.2598], ["H", 0.1667, 0.1667, 0.2598], ["H", 0.3333, 0.5, 0.2598], ["H", 0.5, 0.8333, 0.2598], ["H", 0.5, 0.3333, 0.2598], ["H", 0.6667, 0.6667, 0.2598], ["H", 0.8333, 0.0, 0.2598], ["H", 0.6667, 0.1667, 0.2598], ["H", 0.8333, 0.5, 0.2598], ["H", 0.0, 0.8333, 0.2598], ["H", 0.0, 0.3333, 0.2598], ["O", 0.1991, 0.4672, 0.8519], ["O", 0.0091, 0.9895, 0.7916], ["Y", 0.6195, 0.636, 0.8015], ["Y", 0.6044, 0.4526, 0.6739], ["O", 0.8845, 0.3579, 0.6913], ["Y", 0.6216, 0.4826, 0.934], ["O", 0.5011, 0.5316, 0.965], ["O", 0.6346, 0.8561, 0.7879], ["O", 0.6055, 0.5711, 0.7556], ["O", 0.9662, 0.3056, 0.81], ["O", 0.8608, 0.043, 0.8511], ["Y", 0.6593, 0.1681, 0.6718], ["O", 0.2058, 0.6833, 0.6959], ["O", 0.8264, 0.1618, 0.6413], ["Y", 0.1807, 0.1476, 0.6698], ["O", 0.8352, 0.1817, 0.9625], ["O", 0.4919, 0.9955, 0.6422], ["O", 0.8308, 0.8845, 0.7181], ["O", 0.4562, 0.5055, 0.7003], ["O", 0.5396, 0.2586, 0.6992], ["Y", 0.4481, 0.9167, 0.8059], ["Y", 0.8179, 0.027, 0.9289], ["O", 0.0383, 0.4739, 0.8993], ["Y", 0.8216, 0.613, 0.7452], ["Y", 0.9686, 0.7859, 0.9334], ["O", 0.7536, 0.2049, 0.8945], ["O", 0.1921, 0.024, 0.7068], ["O", 0.8407, 0.5604, 0.9137], ["Y", 0.355, 0.229, 0.806], ["O", 0.3189, 0.2051, 0.7565], ["Y", 0.1839, 0.501, 0.9339], ["O", 0.3435, 0.1609, 0.962], ["O", 0.4799, 0.4976, 0.6409], ["O", 0.3273, 0.6665, 0.9658], ["O", 0.6698, 0.8255, 0.6422], ["Y", 0.7936, 0.3793, 0.8034], ["Y", 0.1852, 0.4831, 0.8034], ["O", 0.0144, 0.4846, 0.639], ["O", 0.8923, 0.4575, 0.7564], ["O", 0.1745, 0.3374, 0.9649], ["Y", 0.3104, 0.5148, 0.6703], ["O", 0.0235, 0.2057, 0.9093], ["Y", 0.8085, 0.6059, 0.8681], ["Mg", 0.4742, 0.8954, 0.8812], ["O", 0.291, 0.0004, 0.8176], ["O", 0.5726, 0.0113, 0.7082], ["Y", 0.4023, 0.0845, 0.7271], ["Y", 0.1781, 0.1779, 0.9351], ["Y", 0.3442, 0.968, 0.9341], ["Y", 0.4127, 0.4628, 0.8655], ["Y", 0.2156, 0.0101, 0.8654], ["O", 0.8424, 0.4259, 0.8503], ["Y", 0.8215, 0.8222, 0.6705], ["Y", 0.8432, 0.3608, 0.9307], ["Y", 0.845, 0.065, 0.8045], ["O", 0.3129, 0.7553, 0.9087], ["Y", 0.0581, 0.8104, 0.8037], ["O", 0.6499, 0.1281, 0.8167], ["Y", 0.9911, 0.6121, 0.6716], ["O", 0.5768, 0.348, 0.8186], ["O", 0.3435, 0.1757, 0.6411], ["O", 0.8276, 0.6294, 0.7998], ["O", 0.3873, 0.5077, 0.9111], ["O", 0.8718, 0.1172, 0.7525], ["O", 0.3804, 0.4585, 0.7994], ["O", 0.1642, 0.3277, 0.6403], ["O", 0.6695, 0.3396, 0.6411], ["O", 0.6842, 0.8505, 0.9638], ["O", 0.8062, 0.6554, 0.965], ["Mg", 0.737, 0.857, 0.8702], ["O", 0.3374, 0.6783, 0.6398], ["O", 0.6676, 0.3428, 0.9618], ["O", 0.6359, 0.66, 0.8507], ["O", 0.2034, 0.492, 0.7521], ["O", 0.9953, 0.002, 0.9611], ["O", 0.1636, 0.9877, 0.9122], ["O", 0.997, 0.9934, 0.6428], ["O", 0.8126, 0.6183, 0.6968], ["O", 0.1528, 0.8104, 0.6424], ["Y", 0.6108, 0.2406, 0.8625], ["O", 0.8308, 0.6571, 0.6413], ["Y", 0.1996, 0.7062, 0.7464], ["Y", 0.9781, 0.3331, 0.7317], ["O", 0.0119, 0.4983, 0.9636], ["O", 0.2907, 0.2316, 0.8528], ["O", 0.1817, 0.6859, 0.797], ["O", 0.048, 0.797, 0.7527], ["Y", 0.0401, 0.0068, 0.7436], ["Mg", 0.3267, 0.8293, 0.6621], ["Mg", 0.9907, 0.3118, 0.6614], ["O", 0.3928, 0.7897, 0.8459], ["O", 0.0525, 0.7694, 0.8548], ["O", 0.5824, 0.4098, 0.8858], ["O", 0.6249, 0.8868, 0.9014], ["Y", 0.3796, 0.4317, 0.7443], ["O", 0.1606, 0.8311, 0.9633], ["Y", 0.176, 0.6507, 0.8677], ["O", 0.423, 0.0468, 0.8844], ["Y", 0.9602, 0.278, 0.867], ["Y", 0.6671, 0.9285, 0.7389], ["Y", 0.5019, 0.725, 0.9355], ["O", 0.507, 0.9869, 0.9632], ["O", 0.1236, 0.2989, 0.697], ["O", 0.3975, 0.9055, 0.7569], ["O", 0.8346, 0.8104, 0.9009]]}, "definitions": "The barrier for holes is the channel's valence edge less the insulator's, and that for electrons is the insulator's conduction edge less the channel's. By our own rule, the glass's valence edge passes over one filled level for every 20 anions, which in oxides usually puts it 0.2 to 0.7 eV under the highest, and with nitrogen can put it further. Its conduction edge passes over up to as many empty levels that are spread over fewer than ten atoms.", "run_times": ["r²SCAN and HSE06 on the channel's crystal (8 atoms): 8 s on 16 vCPUs (Intel Xeon).", "melt, quench and vibrations of the glass with PET-MAD, 6 runs (98 atoms): 1,147 to 1,421 s each on 4 vCPUs (AMD EPYC, Intel Xeon).", "r²SCAN relaxation of the glass in the DFT code, 6 runs (98 atoms): 162 to 300 s each on 16 vCPUs (AMD EPYC, Intel Xeon).", "levels of the glass in the DFT code, once with HSE06 and twice with dielectric-dependent PBE0, 6 runs (98 atoms): 188 to 278 s each on 16 vCPUs (AMD EPYC).", "melt and quench of the insulator on the channel with PET-MAD, 10 runs (273 atoms): 613 to 1,813 s each on 16 vCPUs (AMD EPYC, Intel Xeon).", "r²SCAN relaxation of the stack in the DFT code, 10 runs (369 atoms): 160 to 442 s each on 16 vCPUs (AMD EPYC, Intel Xeon)."]}